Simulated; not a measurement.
{"material": "P6₃/mmc Ru(0001) on P6₃/mmc Cr₂AlC(0001)", "family": "joints between two conductors", "design": {"substrate": "Cr2AlC", "film": "Ru", "fit": 1}, "method": "One abrupt interface between two stoichiometric slabs in vacuum, at 0 K, with the film strained to the substrate. Indices are on the axes of each space group's standard setting. Each crystal was relaxed beforehand in r²SCAN+rVV10 in VASP. The learned potential PET-MAD ranked its faces and endings, and with D3 chose the arrangement, and but for magnetic metals and some other magnets set the film's thinning and inner displacements and each slab's far face, which DFT holds as they are. r²SCAN+rVV10 in our DFT code (PAW, 480 eV, dipole correction) relaxed up to 6 Å on each side of the interface, and the same atoms of each slab alone, for up to three pairs of endings. The values are those of the pair with the highest work of separation less the cost of its two cuts, which is the potential's less what the bare slabs gain in DFT.", "check_against_measurements": {"summary": "The works were compared with published values for 30 pairs. The 6 pairs of solid elements, whose values rest on estimated surface energies, were 0.27 J/m² off (root mean square), but the 24 of a metal on a carbide, nitride or boride, mostly measured as liquid drops and then raised by 28% (the median by which the solid metals' calculated surface energies exceed their liquids' measured surface tensions), were 1.3 J/m² too high on average, and their differences hardly beat predicting none (1.15 against 1.26 J/m²). The work functions of 41 faces, nearly all of elements, were 0.31 eV off, and 0.11 eV too low on average. Works between other compounds, and the distance, are unchecked. About a fifth of the library was added after this comparison: most of its magnets, ordered alloys and semimetals, every crystal of over 24 atoms, and those with Pr, Nd or a noble gas.", "properties": {"work of separation": {"bar": "missed, with an error in a change of 1.18 J/m², against a bar of 0.45 and 1.44 for predicting no change", "least_change_taken_as_resolved": "1.45 J/m²"}, "contact potential": {"bar": "missed, with an error in a change of 0.41 eV, against a bar of 0.30 and 0.82 for predicting no change", "least_change_taken_as_resolved": "0.45 eV"}}}, "warnings": ["Cr₂AlC is taken to have no magnetic order, and so has no spin here, whether or not r²SCAN would give it a moment.", "Nothing tests how far the two crystals would react in time, or whether this interface could be grown. Other faces, endings or oxygen contents can give very different values."], "substrate": {"formula": "Cr2AlC", "space_group": "P6_3/mmc", "lattice_lengths_A": [2.824, 2.824, 12.603], "face": "(0001)", "cells_in_the_ending": 1, "outer_planes_before_relaxing": "Cr, C at 1.1 Å, Cr at 2.1 Å", "on_the_relaxed_bare_face": "each element's outermost atom lies at a depth of 0.0 Å for Cr, 1.0 Å for C and 4.2 Å for Al", "bare_work_function_eV": 4.72}, "film": {"formula": "Ru", "space_group": "P6_3/mmc", "lattice_lengths_A": [2.699, 2.699, 4.267], "face": "(0001)", "cells_in_the_ending": 1, "outer_planes_before_relaxing": "Ru, Ru at 2.1 Å", "note": "The lattice lengths are the unstrained crystal's, and the bare levels the strained film's.", "bare_work_function_eV": 5.12}, "fit": "13 cells of Ru(0001) on 12 of Cr₂AlC(0001), with [2-750] along [1-100], in 82.9 Å² and 174 atoms; the film is strained by +0.5% and +0.5% in the plane and −0.1% along its normal", "values": {"work_of_separation_J_per_m2": 5.62, "shortest_distance_across_A": 2.3, "contact_potential_eV": 0.4}, "standard_errors": {}, "definitions": {"work_of_separation_J_per_m2": "The energy to part the interface into two relaxed slabs, with the film still strained.", "shortest_distance_across_A": "The shortest distance between an atom of the substrate and one of the film.", "contact_potential_eV": "The film's work function less the substrate's, on the bare faces that join."}, "search": ["the learned potential PET-MAD, with D3's dispersion, relaxed 32 placings of 2 pairs of endings, and has a work of separation of 5.85 J/m² for this one", "Cr₂AlC ends, before relaxing and in one cell of its face, in Cr, C at 1.1 Å, Cr at 2.1 Å", "Ru ends, before relaxing and in one cell of its face, in Ru, Ru at 2.1 Å"], "other_endings": ["in the same DFT with Cr₂AlC ending in Al, Cr at 2.1 Å, which ranks 0.65 J/m² behind: contact potential +0.63 eV and work of separation 4.94 J/m², with a bare work function of 4.49 eV for Cr₂AlC and Ru–Al nearest across (its joined cell's furthest atom, of Al, moved 0.19 Å)"], "bonding": "shortest distance across 2.30 Å (Ru–Cr, the film's atom first); contacts within 1.17 times their covalent radii and 0.7 Å of both atoms' shortest: Ru–Cr 36.2 per nm² at 2.30–3.01 Å", "structure": {"cell_A": [[0.0, 9.783, 0.0], [-8.473, -4.892, 0.0], [0.0, 0.0, 38.4]], "symbols": "Al Cr C Cr Al Cr C Cr Al Cr C Cr Al Cr C Cr Al Cr C Cr Al Cr C Cr Al Cr C Cr Al Cr C Cr Al Cr C Cr Al Cr C Cr Al Cr C Cr Al Cr C Cr Al Cr C Cr Al Cr C Cr Al Cr C Cr Al Cr C Cr Al Cr C Cr Al Cr C Cr Al Cr C Cr Al Cr C Cr Al Cr C Cr Al Cr C Cr Al Cr C Cr Al Cr C Cr Ru Ru Ru Ru Ru Ru Ru Ru Ru Ru Ru Ru Ru Ru Ru Ru Ru Ru Ru Ru Ru Ru Ru Ru Ru Ru Ru Ru Ru Ru Ru Ru Ru Ru Ru Ru Ru Ru Ru Ru Ru Ru Ru Ru Ru Ru Ru Ru Ru Ru Ru Ru Ru Ru Ru Ru Ru Ru Ru Ru Ru Ru Ru Ru Ru Ru Ru Ru Ru Ru Ru Ru Ru Ru Ru Ru Ru Ru", "substrate_atoms": 96, "positions_from_the_learned_potential_A": [[-7.07, -0.81, 7.51], [-5.65, -1.63, 9.69], [-7.06, -2.44, 10.74], [-7.06, -0.81, 11.83], [-5.65, -1.63, 13.93], [-7.08, -0.83, 16.04], [-7.06, -2.47, 17.13], [-5.65, -1.63, 18.17], [-4.24, -0.81, 7.51], [-2.82, -1.63, 9.69], [-4.24, -2.44, 10.74], [-4.24, -0.81, 11.83], [-2.83, -1.63, 13.93], [-4.24, -0.8, 16.04], [-4.22, 7.34, 17.12], [-2.8, -1.59, 18.2], [-5.65, 1.64, 7.51], [-4.24, 0.82, 9.69], [-5.65, 0.0, 10.74], [-5.65, 1.63, 11.83], [-4.25, 0.82, 13.92], [-5.67, 1.64, 16.04], [-5.66, 0.01, 17.12], [-4.29, 0.88, 18.22], [-7.07, 4.08, 7.51], [-5.65, 3.26, 9.69], [-7.06, 2.45, 10.74], [-7.06, 4.08, 11.83], [-5.65, 3.26, 13.92], [-7.06, 4.07, 16.04], [-7.05, 2.45, 17.12], [-5.63, 3.3, 18.22], [-2.83, 1.64, 7.51], [-1.41, 0.82, 9.69], [-2.82, 0.0, 10.74], [-2.82, 1.63, 11.83], [-1.41, 0.81, 13.92], [-2.84, 1.63, 16.03], [-2.85, 0.03, 17.1], [-1.45, 0.79, 18.21], [-4.24, 4.08, 7.51], [-2.82, 3.26, 9.69], [-4.24, 2.45, 10.74], [-4.24, 4.08, 11.83], [-2.83, 3.26, 13.91], [-4.23, 4.08, 16.03], [-4.24, 2.47, 17.09], [-2.82, 3.25, 18.22], [-5.65, -3.26, 7.51], [-4.24, 5.71, 9.69], [-5.65, 4.9, 10.74], [-5.65, -3.26, 11.83], [-4.23, 5.71, 13.92], [-5.63, 6.51, 16.05], [-5.6, 4.89, 17.11], [-4.14, 5.71, 18.22], [-0.0, 1.64, 7.51], [-7.06, -4.07, 9.69], [-0.0, 0.0, 10.74], [-8.47, -3.26, 11.83], [-7.06, 5.71, 13.93], [-8.47, -3.29, 16.04], [-8.47, 4.89, 17.12], [-7.03, 5.66, 18.2], [-1.42, 4.08, 7.51], [-0.0, 3.26, 9.69], [-1.41, 2.45, 10.74], [-1.41, 4.08, 11.83], [-8.47, -1.64, 13.92], [-1.41, 4.06, 16.03], [-1.44, 2.42, 17.09], [-0.04, 3.17, 18.21], [-2.83, 6.53, 7.51], [-1.41, 5.71, 9.69], [-2.82, 4.9, 10.74], [-2.82, 6.52, 11.83], [-1.41, 5.71, 13.92], [-2.8, 6.53, 16.04], [-2.8, 4.87, 17.08], [-1.39, 5.69, 18.21], [-0.0, 6.53, 7.51], [-7.06, 0.82, 9.69], [-0.0, 4.9, 10.74], [-8.47, 1.63, 11.83], [-7.07, 0.81, 13.93], [-0.01, 6.52, 16.03], [-0.02, 4.85, 17.11], [-7.11, 0.82, 18.2], [-1.42, -0.81, 7.51], [-0.0, 8.16, 9.69], [-1.41, 7.34, 10.74], [-1.41, -0.81, 11.83], [-0.0, 8.15, 13.93], [-1.4, 8.97, 16.03], [-1.41, 7.33, 17.12], [-0.0, 8.14, 18.2], [-0.84, 5.06, 30.89], [-2.37, 4.68, 28.84], [-0.85, 5.06, 26.7], [-2.37, 4.69, 24.58], [-0.88, 5.07, 22.47], [-2.43, 4.7, 20.32], [-2.8, 3.18, 30.89], [-4.32, 2.8, 28.84], [-2.8, 3.18, 26.7], [-4.32, 2.8, 24.58], [-2.81, 3.18, 22.48], [-4.3, 2.75, 20.32], [-0.19, 2.42, 30.89], [-1.71, 2.05, 28.84], [-0.19, 2.42, 26.7], [-1.71, 2.05, 24.58], [-0.21, 2.47, 22.47], [-1.69, 2.11, 20.32], [-4.76, 1.29, 30.89], [-6.28, 0.92, 28.84], [-4.76, 1.3, 26.7], [-6.27, 0.92, 24.58], [-4.72, 1.29, 22.47], [-6.23, 0.92, 20.37], [-2.15, 0.54, 30.89], [-3.67, 0.17, 28.84], [-2.15, 0.54, 26.7], [-3.66, 0.16, 24.58], [-2.13, 0.57, 22.46], [-3.6, 0.13, 20.35], [-8.01, 4.68, 30.89], [-1.06, -0.59, 28.84], [-8.02, 4.68, 26.7], [-1.06, -0.59, 24.57], [-8.02, 4.69, 22.45], [-1.05, 9.17, 20.32], [-6.71, -0.59, 30.89], [-8.23, -0.96, 28.84], [-6.71, -0.59, 26.7], [-8.24, -0.95, 24.58], [-6.71, -0.57, 22.47], [-8.23, -0.87, 20.37], [-4.1, -1.34, 30.89], [-5.62, -1.71, 28.84], [-4.1, -1.34, 26.7], [-5.62, -1.71, 24.58], [-4.09, -1.34, 22.46], [-5.62, -1.73, 20.4], [-1.5, 7.69, 30.89], [-3.02, 7.32, 28.84], [-1.5, 7.69, 26.7], [-3.02, 7.31, 24.58], [-1.51, 7.69, 22.44], [-3.03, 7.28, 20.36], [-7.36, 2.05, 30.89], [-0.41, 6.56, 28.84], [-7.36, 2.05, 26.7], [-0.41, 6.57, 24.57], [-7.36, 2.04, 22.45], [-0.4, 6.6, 20.32], [-6.06, -3.22, 30.89], [-7.58, -3.6, 28.84], [-6.06, -3.22, 26.7], [-7.59, -3.59, 24.58], [-6.08, -3.24, 22.47], [-7.62, -3.56, 20.37], [-3.45, 5.81, 30.89], [-4.97, 5.43, 28.84], [-3.45, 5.81, 26.7], [-4.98, 5.42, 24.58], [-3.49, 5.78, 22.46], [-5.06, 5.38, 20.35], [-5.41, 3.93, 30.89], [-6.93, 3.55, 28.84], [-5.41, 3.93, 26.7], [-6.93, 3.55, 24.58], [-5.41, 3.89, 22.47], [-6.98, 3.54, 20.33]], "relaxed_positions_A": [[-7.07, -0.81, 7.51], [-5.65, -1.63, 9.69], [-7.06, -2.44, 10.74], [-7.06, -0.81, 11.83], [-5.65, -1.63, 13.91], [-7.07, -0.82, 16.01], [-7.05, -2.46, 17.09], [-5.65, -1.61, 18.1], [-4.24, -0.81, 7.51], [-2.82, -1.63, 9.69], [-4.24, -2.44, 10.74], [-4.24, -0.81, 11.83], [-2.82, -1.63, 13.91], [-4.24, -0.8, 16.01], [-4.23, 7.35, 17.1], [-2.8, -1.6, 18.13], [-5.65, 1.64, 7.51], [-4.24, 0.82, 9.69], [-5.65, 0.0, 10.74], [-5.65, 1.63, 11.83], [-4.24, 0.82, 13.9], [-5.67, 1.65, 16.01], [-5.66, 0.02, 17.08], [-4.28, 0.88, 18.15], [-7.07, 4.08, 7.51], [-5.65, 3.26, 9.69], [-7.06, 2.45, 10.74], [-7.06, 4.08, 11.83], [-5.65, 3.26, 13.9], [-7.06, 4.07, 15.99], [-7.05, 2.45, 17.07], [-5.61, 3.31, 18.14], [-2.83, 1.64, 7.51], [-1.41, 0.82, 9.69], [-2.82, 0.0, 10.74], [-2.82, 1.63, 11.83], [-1.41, 0.82, 13.9], [-2.84, 1.63, 15.99], [-2.85, 0.03, 17.07], [-1.45, 0.81, 18.15], [-4.24, 4.08, 7.51], [-2.82, 3.26, 9.69], [-4.24, 2.45, 10.74], [-4.24, 4.08, 11.83], [-2.82, 3.26, 13.9], [-4.22, 4.09, 15.99], [-4.24, 2.47, 17.04], [-2.83, 3.25, 18.14], [-5.65, -3.26, 7.51], [-4.24, 5.71, 9.69], [-5.65, 4.9, 10.74], [-5.65, -3.26, 11.83], [-4.23, 5.72, 13.9], [-5.62, 6.52, 16.01], [-5.61, 4.9, 17.06], [-4.16, 5.71, 18.15], [-0.0, 1.64, 7.51], [-7.06, -4.07, 9.69], [-0.0, 0.0, 10.74], [-8.47, -3.26, 11.83], [-7.05, 5.71, 13.91], [-8.47, -3.28, 16.01], [-8.47, 4.9, 17.08], [-7.04, 5.67, 18.12], [-1.42, 4.08, 7.51], [-0.0, 3.26, 9.69], [-1.41, 2.45, 10.74], [-1.41, 4.08, 11.83], [-8.47, -1.63, 13.9], [-1.41, 4.06, 15.99], [-1.43, 2.43, 17.05], [-0.03, 3.18, 18.14], [-2.83, 6.53, 7.51], [-1.41, 5.71, 9.69], [-2.82, 4.9, 10.74], [-2.82, 6.52, 11.83], [-1.41, 5.71, 13.91], [-2.81, 6.54, 16.01], [-2.81, 4.88, 17.05], [-1.4, 5.67, 18.15], [-0.0, 6.53, 7.51], [-7.06, 0.82, 9.69], [-0.0, 4.9, 10.74], [-8.47, 1.63, 11.83], [-7.06, 0.81, 13.91], [-0.01, 6.52, 16.0], [-0.01, 4.86, 17.08], [-7.1, 0.84, 18.12], [-1.42, -0.81, 7.51], [-0.0, 8.16, 9.69], [-1.41, 7.34, 10.74], [-1.41, -0.81, 11.83], [0.0, 8.15, 13.91], [-1.41, 8.97, 16.0], [-1.41, 7.33, 17.08], [0.0, 8.15, 18.12], [-0.85, 5.05, 30.86], [-2.37, 4.68, 28.82], [-0.85, 5.05, 26.67], [-2.37, 4.69, 24.53], [-0.87, 5.06, 22.42], [-2.43, 4.69, 20.28], [-2.81, 3.17, 30.86], [-4.33, 2.8, 28.82], [-2.81, 3.17, 26.67], [-4.32, 2.8, 24.54], [-2.81, 3.18, 22.44], [-4.3, 2.75, 20.28], [-0.2, 2.42, 30.86], [-1.72, 2.04, 28.82], [-0.2, 2.42, 26.67], [-1.72, 2.06, 24.54], [-0.22, 2.46, 22.44], [-1.69, 2.11, 20.28], [-4.76, 1.29, 30.86], [-6.28, 0.92, 28.82], [-4.76, 1.29, 26.67], [-6.27, 0.93, 24.54], [-4.72, 1.29, 22.44], [-6.25, 0.89, 20.33], [-2.16, 0.54, 30.86], [-3.68, 0.16, 28.82], [-2.16, 0.54, 26.67], [-3.66, 0.17, 24.54], [-2.14, 0.56, 22.42], [-3.61, 0.13, 20.32], [-8.02, 4.68, 30.86], [-1.07, -0.59, 28.82], [-8.02, 4.68, 26.67], [-1.07, -0.58, 24.52], [-8.03, 4.69, 22.41], [-1.05, 9.15, 20.29], [-6.72, -0.59, 30.86], [-8.24, -0.97, 28.82], [-6.72, -0.59, 26.67], [-8.24, -0.94, 24.54], [-6.7, -0.58, 22.44], [-8.22, -0.89, 20.32], [-4.11, -1.34, 30.86], [-5.63, -1.72, 28.82], [-4.11, -1.34, 26.67], [-5.63, -1.71, 24.56], [-4.1, -1.35, 22.44], [-5.62, -1.73, 20.4], [-1.5, 7.69, 30.86], [-3.02, 7.31, 28.82], [-1.5, 7.69, 26.67], [-3.02, 7.31, 24.53], [-1.5, 7.68, 22.41], [-3.03, 7.29, 20.32], [-7.37, 2.04, 30.86], [-0.42, 6.56, 28.82], [-7.37, 2.04, 26.67], [-0.41, 6.57, 24.52], [-7.35, 2.04, 22.41], [-0.38, 6.61, 20.28], [-6.07, -3.22, 30.86], [-7.59, -3.6, 28.82], [-6.07, -3.22, 26.67], [-7.59, -3.59, 24.54], [-6.09, -3.23, 22.44], [-7.6, -3.57, 20.33], [-3.46, 5.81, 30.86], [-4.98, 5.43, 28.82], [-3.46, 5.81, 26.67], [-4.99, 5.44, 24.54], [-3.48, 5.78, 22.44], [-5.04, 5.4, 20.32], [-5.41, 3.92, 30.86], [-6.93, 3.55, 28.82], [-5.42, 3.93, 26.67], [-6.94, 3.56, 24.52], [-5.41, 3.91, 22.43], [-6.98, 3.54, 20.3]], "largest_force_eV_per_A": 0.031}, "run_times": ["structure search with the learned potential PET-MAD and D3 (174 atoms): 181 s on 16 vCPUs (Intel Xeon).", "r²SCAN+rVV10 relaxation of a slab in our DFT code, 5 runs (78 to 174 atoms): 52 to 1,330 s each on 16 vCPUs (AMD EPYC, Intel Xeon).", "r²SCAN+rVV10 single point of a slab in our DFT code, 5 runs (78 to 174 atoms): 88 to 651 s each on 16 vCPUs (Intel Xeon)."]}